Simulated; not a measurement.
{"formula": "CsP2IO8", "space_group": "C2/m", "property": "refractive index and optical absorption", "method": {"name": "r²SCAN by independent particles, moved to HSE06's gap, without excitons, local fields, phonons or spin–orbit coupling", "program": "dft", "known_error": "In our tests on 54 crystals with direct gaps over 1.2 eV, it missed the refractive index measured below the gap by 3% on average, while Abbe numbers were about a quarter too high, and absorption near the edge was often only half the measured."}, "notes": ["If p, d or f levels of I form a band edge, spin–orbit coupling mixes them, which can brighten a weak or forbidden transition, though not one that parity forbids, and can shrink the spread between polarisations.", "The onsets share the error of HSE06's gap. In our tests on 150 semiconductors to which it gave 1 to 4 eV, HSE06 missed the measured gap by 0.3 eV on average, and was up to about 1 eV too narrow in ionic ones.", "Coordinates of k are in the reciprocal axes of the conventional cell.", "The remaining notes are on the crystal's structure and ground state.", "The gap in r²SCAN is typically 20 to 30% too narrow, by our tests.", "With spin–orbit coupling a gap in r²SCAN is usually too narrow, so it needn't be nearer the real one than the gap without."], "caution": "Some of these results are doubtful; see the notes after them.", "structure": {"cell": {"a": 8.324, "b": 5.35, "c": 8.983, "beta": 96.42}, "sites": [["Cs", "2a", 0, 0, 0], ["P", "4i", 0.3764, 0, 0.6886], ["I", "2c", 0, 0, 0.5], ["O", "4i", 0.2482, 0, 0.5469], ["O", "4i", 0.3151, 0, 0.8367], ["O", "8j", 0.0139, 0.2649, 0.33]], "relaxed_in": "r²SCAN", "starting_structure": "a calculated one from the Alexandria database"}, "values": {"refractive_index_at_long_wavelengths": 1.88, "electronic_permittivity": 3.53, "refractive_index_at_589_nm": 1.95, "refractive_index_at_589_nm_by_polarisation": {"at 31° from a": 1.88, "along b": 1.97, "at 25° from c": 2.0}, "birefringence_at_long_wavelengths": 0.091, "birefringence_at_589_nm": 0.114, "abbe_number": 16, "onset_of_direct_absorption_at_1_per_μm_eV": 3.94, "onset_above_band_gap_eV": 0.29, "onset_of_direct_absorption_at_10_per_μm_eV": 4.02, "direct_absorption_at_589_nm_per_μm": 0, "efficiency_of_an_ideal_solar_cell_0.5_μm_thick_by_direct_absorption_percent": 0.0}, "ground_state": {"method": "r²SCAN", "program": "dft", "energy_above_hull_meV_per_atom": 29, "magnetic_order": "none"}, "notes_on_the_results": {"notes": ["Every transition is moved up by 0.77 eV, which makes the least direct gap 3.94 eV, as in HSE06. The band gap in HSE06 is 3.66 eV, and without phonons nothing is absorbed between the two.", "The transition across r²SCAN's least direct gap, at the zone-boundary point k = (0, 0, 0.5), is weak: its Kane energy 2|p|²/m is 0.80 eV, as a mean over polarisations. The first transition at that point whose mean Kane energy is 1 eV or more lies 1.99 eV higher. But absorption is strong just above that gap, so the transition across the least direct gap doesn't describe the edge.", "Some polarisation reaches 1 per μm at 3.94 eV, and at 4.26 eV all of them do, a spread of 0.32 eV. The first polarisation lies along c and the last at 22° from a, 77° apart.", "Up to 11 eV, the mean ε₂, smoothed by 0.1 eV, has 5 peaks, of which the lowest in energy and the most prominent are 4.0 at 4.5 eV, 4.4 at 5.1 eV, 2.5 at 7.4 eV and 2.3 at 10.7 eV.", "Spin–orbit coupling, which is left out, narrows the least direct gap by 0.36 eV, and may move the onsets by as much."]}, "run_times": {"this_property": ["HSE06 single point with band energies (12 atoms, 50 k-points, bands at 8 k-points): 15 s on 16 vCPUs (AMD EPYC).", "r²SCAN single point with independent-particle optics (12 atoms, 96 k-points, 48-point k-mesh for the optics, 83 bands, k·p interpolation between the k-points): 28 s on 4 vCPUs (AMD EPYC).", "r²SCAN single point with independent-particle optics (12 atoms, 96 k-points, 1 k-point for the optics, 21 empty bands): 13 s on 4 vCPUs (AMD EPYC).", "Together these used 6.7 vCPU-minutes."]}}